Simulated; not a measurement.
{"formula": "RhPd6Zn5", "space_group": "Cmmm", "property": "Bader charges", "method": {"name": "r²SCAN, with Bader's analysis of the density", "program": "our DFT code", "known_error": "In our tests on over 100 crystals, our DFT code's and VASP's mean charges of an element differed by 0.01 e in the median, and by about 0.3 e at most, in perchlorates, where our DFT code's match a calculation with all the electrons."}, "notes": ["A Bader charge is not an oxidation state: in a salt it's usually smaller, and in an alloy it also counts how the atoms share the space.", "Our own script averages the atoms' charges, and gives any maximum of the density on a bond between two like atoms of a non-metal or metalloid to those atoms.", "Electrons between the atoms, as in an electride, count as an atom's unless the density has a maximum there."], "structure": {"cell": {"a": 4.064, "b": 12.245, "c": 6.796}, "sites": [["Rh", "2a", 0, 0, 0], ["Pd", "4l", 0, 0.5, 0.2687], ["Pd", "8n", 0, 0.17, 0.2541], ["Zn", "2d", 0, 0, 0.5], ["Zn", "4i", 0, 0.3458, 0], ["Zn", "4j", 0, 0.3331, 0.5]], "relaxed_in": "r²SCAN", "starting_structure": "a calculated one from the Alexandria database"}, "values": {"mean_charges_e": {"Rh": -0.19, "Pd": -0.38, "Zn": 0.5}, "mean_basin_volumes_Å3": {"Rh": 15.7, "Pd": 16.3, "Zn": 11.1}}, "ground_state": {"method": "r²SCAN", "program": "our DFT code", "energy_above_hull_meV_per_atom": 63, "magnetic_order": "none"}, "run_times": {"this_property": ["Our DFT code, r²SCAN single point with Bader charges (12 atoms, 480 k-points): 46 s on 4 vCPUs (AMD EPYC)."]}}